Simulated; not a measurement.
{"material": "amorphous Si₆₉Y₃₁ oxide", "family": "silicate glasses and oxynitrides", "design": {"base": "Si", "second": "Y", "second_percent": 31, "third": null, "third_percent": 0, "fourth": null, "fourth_percent": 0, "nitrogen": 0}, "nominal_atomic_percent": {"O": 64.85, "Si": 24.25, "Y": 10.9}, "method": "One cell of this glass, which learned potentials quenched from the melt and DFT then relaxed. One cell's values scatter about the glass's. Springs kept the hot anions from pairing. So fast a quench leaves more disorder than a real glass has, and the composition may really crystallise or unmix. VASP then calculated the cells in r²SCAN+rVV10 at one k-point, without spin. A cell counts as relaxed if no force is over 0.15 eV/Å. A learned potential proposes how the ions follow a strain or a field, and directions in which it slides are pinned. That can leave one cell's modulus a fifth too high. The moduli are Voigt's averages, an upper bound. Neighbours are counted within 1.32 times the cation's usual distance to its three nearest anions, and their means are over the cations. The mean bond length averages each kind of bond's median. The formation energy is from the elements' crystals and molecules, whose runs had their own cutoff and k-meshes, with no correction. The electrons' responses are plain r²SCAN's. The spectrum is of independent electrons on a finer mesh, with the empty bands raised by HSE06's shift. Tauc's line is fitted where α is 30,000 to 200,000 per cm, and no gap is given where it ends well below the cells' lowest transitions. The index is at 633 nm, from ε∞ in a finite field, with that spectrum's dispersion.", "check_against_measurements": {"summary": "Against measurements on dense films and bulk glasses of oxides and oxynitrides, this method's mean error, and its root-mean-square error in a change, were: density 1% low and 5% (45 cases); Young's modulus 18% low and 21% (29 cases); index 1% high and 3% (34 cases); dielectric constant κ 3% low and 37% (76 cases); Tauc gap 13% low and 23% (31 cases, and 1 with no value). Over amorphous materials of all sorts, they were 1% high and 2% for 50 bond lengths, and 1% high and 13% for 53 coordination numbers. No formation energy or thermal conductivity was compared.", "properties": {"density": {"bar": "met", "least_change_taken_as_resolved": "12%"}, "Young's modulus": {"bar": "missed, with an error in a change of 21% (23% among films), against a bar of 11% and 64% for predicting no change", "least_change_taken_as_resolved": "26%"}, "refractive index": {"bar": "missed, with an error in a change of 4.1% among films, against a bar of 3.5% and 19% for predicting no change", "least_change_taken_as_resolved": "7%"}, "dielectric constant κ": {"bar": "missed, with an error in a change of 37% (45% among films), against a bar of 15% and 90% for predicting no change", "least_change_taken_as_resolved": "57%"}, "Tauc gap": {"bar": "missed, with an error in a change of 23%, against a bar of 9% and 39% for predicting no change", "least_change_taken_as_resolved": "26%"}, "mean bond length": {"bar": "missed, with an error in a change of 2.7% among films, against a bar of 2% and 22% for predicting no change", "least_change_taken_as_resolved": "4%"}, "mean coordination number": {"bar": "missed, with an error in a change of 13% (15% among films), against a bar of 10% and 69% for predicting no change", "least_change_taken_as_resolved": "17%"}}}, "atoms_in_the_cell": {"O": 63, "Si": 24, "Y": 10}, "density_g_per_cm3": 3.091, "youngs_modulus_gpa": 64.927, "mean_coordination": 4.618, "mean_bond_length_angstrom": 1.882, "formation_energy_ev_per_atom": -3.221, "static_dielectric_constant": 7.429, "refractive_index": 1.611, "tauc_gap_ev": 6.667, "bulk_modulus_gpa": 36.787, "shear_modulus_gpa": 26.922, "electronic_dielectric_constant": 2.556, "hse06_gap_between_levels_at_gamma_ev": 5.986, "failures": [], "structure_from_the_learned_potential": {"cubic_cell_side_angstrom": 11.222, "positions_angstrom": {"O": [[1.092, 6.643, 3.138], [5.523, 1.721, 7.039], [4.264, 3.405, 1.315], [4.823, 10.902, 9.032], [0.05, 9.025, 3.735], [7.19, 6.556, 7.478], [9.686, 6.936, 3.719], [2.227, 4.131, 2.915], [7.666, 0.084, 7.135], [9.461, 1.989, 7.25], [10.57, 2.62, 2.682], [7.141, 6.518, 3.822], [6.606, 9.117, 4.197], [3.965, 3.601, 8.831], [5.173, 10.483, 6.406], [0.624, 0.771, 10.115], [11.185, 3.96, 6.557], [3.37, 1.589, 10.797], [1.9, 3.584, 0.073], [8.716, 5.421, 5.583], [7.871, 5.88, 10.846], [0.461, 10.161, 8.146], [8.9, 3.082, 0.69], [3.595, 1.997, 4.324], [3.999, 8.939, 1.156], [1.133, 2.589, 4.656], [2.045, 2.46, 7.196], [7.624, 1.736, 9.227], [4.598, 0.355, 2.003], [2.571, 4.549, 5.709], [6.36, 4.806, 1.528], [10.77, 3.253, 9.107], [5.392, 5.231, 10.284], [6.203, 2.418, 2.641], [3.414, 6.292, 1.632], [2.614, 9.924, 3.773], [7.184, 0.101, 1.798], [10.652, 7.917, 1.489], [3.037, 9.583, 7.397], [1.417, 7.61, 11.139], [5.374, 8.448, 8.042], [6.469, 0.605, 4.753], [1.438, 7.727, 8.415], [4.604, 5.931, 7.816], [6.543, 4.203, 6.533], [10.787, 9.56, 10.604], [0.632, 0.349, 3.368], [5.835, 7.199, 0.773], [6.198, 1.567, 0.113], [2.28, 1.777, 2.034], [8.737, 4.494, 3.104], [0.275, 5.757, 9.942], [9.467, 0.052, 9.195], [4.891, 4.449, 3.805], [5.333, 7.187, 5.674], [1.251, 9.804, 1.478], [2.332, 9.729, 9.896], [9.71, 0.257, 1.84], [10.543, 4.89, 1.249], [4.759, 7.491, 3.267], [2.862, 5.907, 9.779], [8.9, 4.529, 7.943], [9.482, 0.796, 4.373]], "Si": [[8.559, 0.994, 8.152], [11.026, 10.779, 9.509], [6.412, 5.784, 0.229], [1.163, 10.079, 3.164], [10.116, 3.425, 7.643], [8.573, 5.805, 4.028], [1.835, 9.319, 8.445], [9.659, 3.752, 1.986], [2.283, 2.598, 3.497], [6.299, 0.487, 6.343], [5.654, 7.054, 7.278], [10.402, 1.049, 3.092], [1.421, 3.393, 6.046], [1.474, 6.761, 9.694], [2.971, 2.616, 0.8], [0.4, 8.766, 0.508], [4.477, 7.514, 1.599], [5.953, 1.14, 1.65], [5.424, 3.831, 2.395], [4.205, 5.158, 9.205], [7.771, 5.139, 6.866], [4.593, 9.869, 7.83], [11.001, 7.559, 3.063], [6.061, 7.633, 4.253]], "Y": [[5.326, 1.797, 9.348], [8.069, 10.673, 3.627], [4.331, 11.104, 4.13], [3.101, 5.868, 3.909], [4.612, 3.454, 5.967], [1.655, 2.511, 9.329], [3.165, 10.655, 0.366], [9.602, 4.78, 10.391], [8.453, 1.035, 0.147], [1.431, 5.443, 1.134]]}}, "structure_relaxed_by_dft": {"cubic_cell_side_angstrom": 11.136, "positions_angstrom": {"O": [[1.11, 6.715, 3.066], [5.422, 1.686, 6.973], [4.213, 3.507, 1.315], [4.52, 10.808, 9.005], [11.111, 8.999, 3.695], [7.146, 6.553, 7.445], [9.639, 6.806, 3.772], [2.222, 4.277, 2.982], [7.53, 0.01, 7.032], [9.214, 1.998, 7.039], [10.65, 2.58, 2.576], [7.073, 6.307, 3.823], [7.041, 8.872, 4.449], [3.958, 3.635, 8.813], [5.001, 10.396, 6.349], [0.832, 0.641, 9.872], [11.072, 3.956, 6.659], [3.354, 1.618, 10.728], [1.863, 3.557, 0.131], [8.65, 5.268, 5.604], [7.934, 5.862, 10.794], [0.379, 9.901, 7.998], [8.888, 3.049, 0.684], [3.524, 2.135, 4.388], [4.089, 8.973, 1.01], [1.063, 2.696, 4.67], [2.139, 2.581, 7.148], [7.51, 1.654, 9.125], [4.486, 0.404, 1.936], [2.478, 4.699, 5.711], [6.378, 4.784, 1.549], [10.484, 2.938, 9.081], [5.453, 5.258, 10.232], [6.088, 2.424, 2.67], [3.495, 6.41, 1.716], [2.609, 9.698, 3.717], [7.112, 0.111, 1.809], [10.401, 7.904, 1.497], [2.933, 9.352, 7.263], [1.02, 7.328, 10.923], [5.334, 8.432, 8.022], [6.309, 0.513, 4.653], [1.335, 7.425, 8.179], [4.543, 5.94, 7.791], [6.429, 4.18, 6.616], [10.614, 9.526, 10.496], [0.729, 0.315, 3.275], [5.945, 7.214, 0.816], [6.147, 1.603, 0.121], [2.279, 1.882, 2.121], [8.768, 4.371, 3.118], [0.454, 5.262, 9.536], [9.446, 0.094, 9.009], [4.834, 4.526, 3.819], [5.278, 7.138, 5.635], [1.258, 9.596, 1.39], [2.214, 9.282, 9.763], [9.693, 0.249, 1.76], [10.553, 4.884, 1.223], [4.914, 7.718, 3.254], [2.921, 5.952, 9.845], [8.784, 4.485, 7.987], [9.489, 0.82, 4.296]], "Si": [[8.437, 0.954, 8.012], [10.961, 10.655, 9.339], [6.478, 5.783, 0.273], [1.176, 9.925, 3.07], [9.931, 3.334, 7.613], [8.534, 5.665, 4.048], [1.719, 9.015, 8.275], [9.693, 3.717, 1.957], [2.236, 2.747, 3.534], [6.161, 0.439, 6.251], [5.61, 7.041, 7.243], [10.415, 1.024, 3.008], [1.387, 3.5, 6.052], [1.419, 6.518, 9.505], [2.97, 2.614, 0.835], [0.266, 8.645, 0.455], [4.585, 7.609, 1.606], [5.881, 1.154, 1.653], [5.376, 3.876, 2.425], [4.226, 5.183, 9.209], [7.685, 5.098, 6.89], [4.434, 9.769, 7.763], [10.856, 7.521, 3.04], [6.176, 7.566, 4.291]], "Y": [[5.253, 1.809, 9.279], [8.053, 10.593, 3.631], [4.105, 0.038, 4.045], [3.14, 6.044, 3.966], [4.473, 3.512, 6.072], [1.566, 2.634, 9.273], [3.167, 10.53, 0.026], [9.583, 4.683, 10.314], [8.387, 1.008, 0.13], [1.565, 5.445, 1.183]]}}, "run_times": ["melt and quench on the learned potential PET-MAD-S 1.6 (with VASP's single points, to correct its pressure), 6 runs (97 to 102 atoms): 4,780 to 7,473 s each on 4 vCPUs (AMD EPYC, Intel Xeon).", "r²SCAN+rVV10 relaxation in VASP, 6 runs (97 to 102 atoms): 351 to 2,126 s each on 16 vCPUs (AMD EPYC, Intel Xeon).", "r²SCAN response to a field in VASP, 4 runs (97 to 102 atoms): 1,488 to 2,009 s each on 16 vCPUs (AMD EPYC).", "r²SCAN+rVV10 force constants in VASP, 4 runs (97 to 102 atoms): 476 to 731 s each on 16 vCPUs (AMD EPYC).", "r²SCAN+rVV10 elastic constants in VASP, 6 runs (97 to 102 atoms): 883 to 1,351 s each on 16 vCPUs (AMD EPYC).", "HSE06 levels in VASP, 4 runs (97 to 102 atoms): 215 to 435 s each on 16 vCPUs (AMD EPYC).", "r²SCAN optical spectrum in VASP, 4 runs (97 to 102 atoms): 464 to 1,280 s each on 16 vCPUs (AMD EPYC).", "r²SCAN response to a field in VASP (again, by damped steps, as the Born charges had missed their sum rule), 2 runs (102 atoms): 2,403 to 3,397 s each on 16 vCPUs (AMD EPYC)."]}